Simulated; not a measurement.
{"formula": "C17H10BrNO3", "space_group": "P-1", "property": "effective masses", "method": {"name": "r²SCAN+rVV10 without spin–orbit coupling or phonons, as the bare bands' conductivity masses, averaged over each edge's carriers at 300 K", "program": "The DFT code and BoltzTraP2 26.3.1"}, "notes": ["A carrier's mass is the harmonic mean over directions.", "The distance to the next band is the least at one k-point, among the states within 0.1 eV of the edge.", "Values are capped at 50 mₑ. A heavier mass is only rough, and the interpolation's noise can make it far too light.", "Coordinates of k are in the reciprocal axes of the conventional cell.", "The remaining notes are on the crystal's structure and ground state.", "In a crystal of molecules, the gap in r²SCAN+rVV10 was typically 35 to 45% narrower than by G₀W₀ in our tests."], "structure": {"cell": {"a": 7.357, "b": 7.705, "c": 11.877, "alpha": 97.73, "beta": 93.63, "gamma": 101.77}, "sites": [["C", "2i", -0.0015, 0.2679, 0.1046], ["C", "2i", 0.0154, 0.2515, 0.9883], ["C", "2i", 0.0957, 0.7901, 0.3581], ["C", "2i", 0.1255, 0.2457, 0.3063], ["C", "2i", 0.1258, 0.2176, 0.1794], ["C", "2i", 0.1613, 0.0963, 0.3665], ["C", "2i", 0.1662, 0.191, 0.945], ["C", "2i", 0.1813, 0.8007, 0.4661], ["C", "2i", 0.2529, 0.1259, 0.4786], ["C", "2i", 0.2649, 0.9689, 0.5288], ["C", "2i", 0.2743, 0.1539, 0.1333], ["C", "2i", 0.2973, 0.1443, 0.0179], ["C", "2i", 0.3343, 0.2992, 0.5396], ["C", "2i", 0.3582, 0.9833, 0.6392], ["C", "2i", 0.4221, 0.3059, 0.6449], ["C", "2i", 0.4039, 0.6091, 0.1877], ["C", "2i", 0.435, 0.1513, 0.6936], ["H", "2i", 0.0287, 0.6607, 0.3099], ["H", "2i", 0.0899, 0.7176, 0.069], ["H", "2i", 0.1748, 0.1758, 0.8536], ["H", "2i", 0.1818, 0.6795, 0.5028], ["H", "2i", 0.2535, 0.5796, 0.1943], ["H", "2i", 0.324, 0.4191, 0.5042], ["H", "2i", 0.3729, 0.1127, 0.1901], ["H", "2i", 0.3652, 0.864, 0.6766], ["H", "2i", 0.4152, 0.0981, 0.9841], ["H", "2i", 0.4402, 0.5474, 0.1064], ["O", "2i", 0.0979, 0.3851, 0.3571], ["O", "2i", 0.4713, 0.7994, 0.201], ["O", "2i", 0.4944, 0.546, 0.2796], ["N", "2i", 0.0892, 0.9347, 0.3078], ["Br", "2i", 0.2133, 0.6497, 0.8434]], "relaxed_in": "r²SCAN+rVV10", "starting_structure": "a measured one from the Crystallography Open Database"}, "values": {"electron_mass_mₑ": 5.3, "electron_masses_by_direction_mₑ": {"at 3° from b": 2.3, "at 2° from the normal to the bc plane": 8.8, "at 5° from the normal to the ab plane": "over 50"}, "electron_density_of_states_mass_mₑ": 5.3, "effective_density_of_conduction_states_at_300_K_per_cm3": 3.1e+20, "conduction_bottom_at": "zone-boundary point k = (0.5, −0.5, 0)", "distance_to_the_next_conduction_band_eV": 0.03, "hole_mass_mₑ": 6.7, "hole_masses_by_direction_mₑ": {"along a": 2.4, "at 2° from the normal to the ac plane": "over 50", "at 4° from c": "over 50"}, "hole_density_of_states_mass_mₑ": 7.7, "effective_density_of_valence_states_at_300_K_per_cm3": 5.3e+20, "valence_top_at": "zone-boundary point k = (0, 0.5, −0.5)", "distance_to_the_next_valence_band_eV": 0.05}, "ground_state": {"method": "r²SCAN+rVV10", "program": "dft", "energy_above_hull_meV_per_atom": 320, "magnetic_order": "none"}, "notes_on_the_results": {"notes": ["Electrons, whose edge lies at the zone-boundary point k = (0.5, −0.5, 0): 2.33 mₑ at 3° from b, 8.79 at 2° from the normal to the bc plane and 53 at 5° from the normal to the ab plane, with a harmonic mean of 5.34. Their density-of-states mass, with all bands and valleys, is 5.33 mₑ. At the edge's own wavevector, the next band lies 0.30 eV higher. Among the states within 0.1 eV of the edge, that vertical distance falls to about 0.03 eV.", "Holes, whose edge lies at the zone-boundary point k = (0, 0.5, −0.5): 2.36 mₑ along a, 58 at 2° from the normal to the ac plane and over 320 at 4° from c, with a harmonic mean of 6.74. Their density-of-states mass, with all bands and valleys, is 7.67 mₑ. At the edge's own wavevector, the next band lies 0.33 eV lower. Among the states within 0.1 eV of the edge, that vertical distance falls to about 0.05 eV.", "The remaining notes are on the crystal's structure and ground state.", "Its volume ends 6% smaller than in the measured structure from which it began. The calculation leaves out thermal and zero-point expansion."], "on_the_method": {"known_error": "We have no test on crystals of molecules or on bands as narrow as its electrons' and holes', whose masses depend strongly on the functional, and whose real carriers often hop as small polarons."}}, "run_times": {"this_property": ["r²SCAN+rVV10 single point with band energies, 5 runs (64 atoms, 18 k-points): from 27 s (bands at 46 k-points) to 2.0 min (bands at 320 k-points) on 16 vCPUs, summing to 5.9 min.", "BoltzTraP2, band interpolation and Boltzmann transport (64 atoms, 5 bands, 576 irreducible k-points): 4 s on 4 vCPUs (AMD EPYC).", "Together these used 95 vCPU-minutes."]}}